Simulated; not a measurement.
{"reaction": "MoO(OMe)4 → MoO(OMe)3 + OMe", "what": "Loss of OMe from tetramethoxooxomolybdenum as a radical, in the gas", "ligands": {"OMe": "methoxo"}, "about": "Each species is calculated as one uncharged molecule in vacuum, in its lowest form found, whatever its form in a real solid, liquid or vapour. Molecules are chosen to fill series, and some have never been made.", "series": ["Loss of X from Mo(O)X4 as a radical, in the gas"], "method": {"program": "The DFT code, in Gaussian basis sets, with all electrons and scalar relativity (X2C).", "structures": "Shapes, conformers and spins were searched with the learned potential OrbMol-v2. The lowest few of each spin were then relaxed in PBE0-D3(BJ), which also gave the harmonic vibrations. That used x2c-TZVPPall on C and H, and the energies' basis on other atoms.", "energies": "Single points on those structures, each with a search for lower electronic states, in x2c-TZVPPall (quadruple zeta from K on) with added diffuse functions, and with no counterpoise correction. Open shells are unrestricted, and so is a singlet where that lowers it. Each species has the spin that is lowest in ωB97M-V, which is the main method. ωB97M(2) is a double hybrid. Its second-order term can fail badly for a partly filled d shell, above all in the first row.", "CCSD(T)": "On restricted Hartree–Fock orbitals, in x2c-TZVPPall, plus MP2's change on going to x2c-QZVPPall with added diffuse functions. Hf to Hg instead have cc-pwCVTZ-PP and cc-pwCVQZ-PP, with core potentials. The valence is correlated, with any shells just under it, and the rest is frozen. It isn't extrapolated to a complete basis.", "thermal_terms": "An ideal gas at 1 bar, of rigid rotors with PBE0-D3(BJ)'s unscaled harmonic vibrations. The entropy of modes under about 100 cm⁻¹ is damped by Grimme's formula. Only one conformer counts, so entropies and free energies of floppy molecules are rough. All the methods share these terms, and the spin–orbit shift.", "charges_and_bond_orders": "Intrinsic charges and spin populations come from the DFT code's own form of intrinsic atomic orbitals, and bond orders are Wiberg–Mayer indices in similar orbitals.", "spin_orbit_coupling": "Its shift is that of self-consistent two-component PBE0, in a triple-zeta basis with spin–orbit core potentials on heavy atoms. A light degenerate radical has its first-order lowering instead, and a free F, Cl or Br atom has its hydride's shift plus that lowering (an atom's from the DFT code's built-in PBE atom)."}, "check_against_measurements": "This reaction counts as unchecked, as the check had too few cases like it. On 30 measured transition metals' bond enthalpies (nearly all to F, Cl or methyl, and none of them to Zr or Hf), ωB97M-V is off by a mean of 18 kJ/mol (4.8%), and passes the marks that were set beforehand.", "check_of_the_search": "Of 139 random reactions that were searched again, with 2.5 times the effort and other random starts, 0 of 263 species and 2 of 32 saddles came out over 4 kJ/mol lower. The largest fall in a barrier was 41 kJ/mol (13%). The reaction enthalpies moved by a mean of 0.1 kJ/mol (0.04%). That leaves out 1 whose repeat hadn't ended.", "doubts": ["Some of these results are doubtful; see the notes after them."], "products_less_reactants": {"enthalpy_at_298_K_kJ_per_mol": {"ωB97M-V": 256.4, "PBE0-D3(BJ)": 258.8, "r²SCAN-D4": 288.8, "ωB97M(2)": 285.7, "CCSD(T)": 283.2}, "agreement": "The 5 values agree on its sign. They span 32 kJ/mol, or 13% of ωB97M-V's.", "its_parts_kJ_per_mol": {"ωB97M-V electronic energy": 271.5, "spin–orbit shift": -0.9, "PBE0-D3(BJ) zero-point energy": -19.0, "heating to 298 K": 4.8}, "PBE0-D3(BJ)_entropy_at_298_K_J_per_mol_K": 207, "ωB97M-V_Gibbs_energy_at_1_bar_kJ_per_mol": {"298 K": 195, "500 K": 154, "700 K": 114}, "D3(BJ)_dispersion's_part_of_PBE0's_value_kJ_per_mol": 14.1}, "the_broken_bond_in_PBE0-D3(BJ)": {"ligand": "OMe", "distances_Å": {"Mo–O": 1.904}, "bond_order": 0.78, "relaxed_force_constant_N_per_m": 297, "ligand's_intrinsic_charge_e": -0.38, "ligand's_Bader_charge_e": -0.53, "electronic_energy_to_part_the_unrelaxed_fragments_kJ_per_mol": 390, "their_relaxation_afterwards_kJ_per_mol": {"the rest": -110, "the ligand": -5}}, "ceilings_on_the_rate": {"method": "A rough ceiling, as no path was searched: the equilibrium constant, times the rate at which the two products would rejoin if every collision of hard spheres 5 Å across did so, and at most kT/h. A barrier to rejoining, a change of spin or the need to line up makes the real rate lower, perhaps by powers of ten. It's the forward rate alone, in the high-pressure limit, so a small molecule at a reactor's pressure can be far slower, and a surface far faster. The rates aren't checked against measurements, and an error of 10 kJ/mol changes one 8-fold at 300 °C. The methods share their entropies, whose error can be tenfold too, and isn't in the spread.", "200 °C": {"log10_of_the_rate_per_s": {"ωB97M-V": -7.7, "PBE0-D3(BJ)": -8.0, "r²SCAN-D4": -11.3, "ωB97M(2)": -11.0, "CCSD(T)": -10.7}, "spread_across_methods_in_powers_of_ten": 3.6, "in_ωB97M-V": {"set_by": "the products' parting", "ΔH_kJ_per_mol": 256, "log10_of_the_prefactor_of_exp(−ΔH/RT)_per_s": 20.5}}, "300 °C": {"log10_of_the_rate_per_s": {"ωB97M-V": -2.9, "PBE0-D3(BJ)": -3.1, "r²SCAN-D4": -5.8, "ωB97M(2)": -5.5, "CCSD(T)": -5.3}, "spread_across_methods_in_powers_of_ten": 3.0, "in_ωB97M-V": {"set_by": "the products' parting", "ΔH_kJ_per_mol": 255, "log10_of_the_prefactor_of_exp(−ΔH/RT)_per_s": 20.3}}, "400 °C": {"log10_of_the_rate_per_s": {"ωB97M-V": 0.5, "PBE0-D3(BJ)": 0.3, "r²SCAN-D4": -2.0, "ωB97M(2)": -1.8, "CCSD(T)": -1.6}, "spread_across_methods_in_powers_of_ten": 2.5, "in_ωB97M-V": {"set_by": "the products' parting", "ΔH_kJ_per_mol": 254, "log10_of_the_prefactor_of_exp(−ΔH/RT)_per_s": 20.2}}}, "species": [{"species": "MoO(OMe)4", "name": "tetramethoxooxomolybdenum", "formula": "C4H12MoO5", "spin": "singlet", "starts_relaxed": {"by the learned potential": 32, "by DFT, until clearly higher": 3}, "in_PBE0-D3(BJ)": {"bonds_to_the_centre": [{"ligand": "O", "count": 1, "distances_Å": {"Mo–O": 1.664}, "bond_order": 1.84, "relaxed_force_constant_N_per_m": 863, "ligand's_intrinsic_charge_e": -0.51}, {"ligand": "OMe", "count": 2, "distances_Å": {"Mo–O": 1.904}, "bond_order": 0.78, "relaxed_force_constant_N_per_m": 297, "ligand's_intrinsic_charge_e": -0.38}, {"ligand": "OMe", "count": 2, "distances_Å": {"Mo–O": 1.879}, "bond_order": 0.89, "relaxed_force_constant_N_per_m": 337, "ligand's_intrinsic_charge_e": -0.3}], "angles_degrees": {"O–Mo–O": [84, 87, 100, 115, 130, 159]}, "centre's_charge_e": {"intrinsic": 1.87, "Bader": 2.8}, "dipole_moment_D": 3.31, "highest_filled_level_eV": -7.96, "orbital_gap_eV": 5.3, "zero_point_energy_kJ_per_mol": 450.8, "entropy_at_298_K_J_per_mol_K": 503, "strongest_harmonic_infrared_bands_[cm⁻¹,km/mol]": [[573, 222], [607, 304], [1048, 208], [1119, 687], [1183, 183]], "atoms_Å": "Mo 0.000 0.000 0.000; O 0.488 -0.352 -1.551; C -0.557 2.947 -0.028; O -0.967 1.628 0.199; H -0.816 3.255 -1.045; H 0.525 3.056 0.099; H -1.067 3.607 0.679; C 0.110 -2.627 1.444; O 0.493 -1.287 1.313; H 0.848 -3.279 0.969; H 0.052 -2.880 2.506; H -0.864 -2.811 0.979; C 1.821 1.317 1.929; O 1.503 0.938 0.624; H 2.773 1.851 1.925; H 1.049 1.970 2.353; H 1.906 0.425 2.559; C -2.726 -0.668 0.947; O -1.702 -0.794 0.008; H -3.030 0.382 1.018; H -3.579 -1.272 0.630; H -2.400 -1.004 1.938"}}, {"species": "MoO(OMe)3", "name": "trimethoxooxomolybdenum", "formula": "C3H9MoO4", "spin": "doublet", "⟨S²⟩_in_ωB97M-V": 0.753, "starts_relaxed": {"by the learned potential": 32, "by DFT, until clearly higher": 2}, "in_PBE0-D3(BJ)": {"bonds_to_the_centre": [{"ligand": "O", "count": 1, "distances_Å": {"Mo–O": 1.673}, "bond_order": 1.85, "relaxed_force_constant_N_per_m": 827, "ligand's_intrinsic_charge_e": -0.58}, {"ligand": "OMe", "count": 2, "distances_Å": {"Mo–O": 1.88}, "bond_order": 0.87, "relaxed_force_constant_N_per_m": 388, "ligand's_intrinsic_charge_e": -0.37}, {"ligand": "OMe", "count": 1, "distances_Å": {"Mo–O": 1.891}, "bond_order": 0.87, "relaxed_force_constant_N_per_m": 371, "ligand's_intrinsic_charge_e": -0.37}], "angles_degrees": {"O–Mo–O": [96, 107, 108, 112, 113, 118]}, "centre's_charge_e": {"intrinsic": 1.69, "Bader": 2.48}, "centre's_intrinsic_spin_population": 0.91, "dipole_moment_D": 3.5, "highest_filled_level_eV": -5.85, "orbital_gap_eV": 4.05, "zero_point_energy_kJ_per_mol": 336.4, "entropy_at_298_K_J_per_mol_K": 477, "strongest_harmonic_infrared_bands_[cm⁻¹,km/mol]": [[604, 196], [625, 150], [1019, 309], [1096, 536], [3020, 128]], "atoms_Å": "Mo 0.000 0.000 0.000; O 1.439 -0.803 -0.286; C -2.402 -0.870 -1.572; O -1.511 -1.005 -0.491; H -3.428 -0.873 -1.193; H -2.226 0.060 -2.119; H -2.280 -1.715 -2.255; C -1.121 1.839 2.095; O -0.219 0.853 1.654; H -1.531 2.413 1.258; H -1.946 1.370 2.636; H -0.602 2.523 2.770; C 0.686 2.390 -1.519; O -0.219 1.329 -1.328; H 1.582 2.042 -2.041; H 0.991 2.844 -0.568; H 0.200 3.157 -2.126"}}, {"species": "OMe", "name": "methoxyl radical", "formula": "CH3O", "smiles": "C[O]", "spin": "doublet", "⟨S²⟩_in_ωB97M-V": 0.754}], "notes_on_the_results": {"doubts": ["ωB97M-V's reaction energy is 27 kJ/mol below CCSD(T)'s 298 (both electronic), so the main value is unsure."]}, "run_times": ["search over shapes, conformers and spins, with the learned potential OrbMol-v2, 3 runs (5 to 22 atoms): 16 to 201 s each on 4 vCPUs (AMD EPYC).", "PBE0-D3(BJ) relaxations and vibrations, in the DFT code, 2 runs (17 to 22 atoms): 467 to 681 s each on 8 vCPUs (AMD EPYC).", "single points in four functionals, with PBE0's charges and bond orders, in the DFT code, 2 runs (17 to 22 atoms): 245 to 247 s each on 8 vCPUs (AMD EPYC).", "PBE0-D3(BJ) relaxations and vibrations, in the DFT code (5 atoms): 26 s on 4 vCPUs (AMD EPYC).", "single points in four functionals, with PBE0's charges and bond orders, in the DFT code (5 atoms): 17 s on 4 vCPUs (AMD EPYC).", "PBE0 single points without and with spin–orbit coupling, in the DFT code, 2 runs (17 to 22 atoms): 16 to 117 s each on 8 vCPUs (AMD EPYC).", "CCSD(T) in a triple-zeta basis, and MP2 in a quadruple-zeta one, in the DFT code (22 atoms): 33 s on one H200.", "CCSD(T) in a triple-zeta basis, and MP2 in a quadruple-zeta one, in the DFT code, in which at least one calculation stopped for want of memory (17 atoms): 305 s on 16 vCPUs (AMD EPYC).", "CCSD(T) in a triple-zeta basis, and MP2 in a quadruple-zeta one, in the DFT code (17 atoms): 1,981 s on 32 vCPUs (AMD EPYC).", "PBE0 single points without and with spin–orbit coupling, in the DFT code (5 atoms): 7 s on 4 vCPUs (AMD EPYC).", "CCSD(T) in a triple-zeta basis, and MP2 in a quadruple-zeta one, in the DFT code (5 atoms): 16 s on 4 vCPUs (AMD EPYC).", "PBE0-D3(BJ) single points of the two unrelaxed fragments, in the DFT code (17 atoms): 26 s on 8 vCPUs (AMD EPYC)."]}